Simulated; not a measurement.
{"formula": "Bi2CuO3(SO4)", "space_group": "C2/c", "property": "magnetic ground state among collinear orders", "method": {"name": "r²SCAN", "program": "dft", "known_error": "On insulators without a U in our tests, it told rightly whether a magnet has a net moment or is an antiferromagnet in 124 of 135, missed measured ordered moments by 0.4 μB on average, and gave an order to 9 of 22 that really have none. Its competing phases and elements may have used any of our builds. Put on one zero, their energies agreed within 0.13 meV per atom in nine of ten, but about one magnetic run in fifty ended in another state."}, "notes": ["The moments are spins alone, and a site's is that within a sphere whose radius is about 0.4 of its atom's shortest bond.", "A label such as O1 counts that element's sites, in the structure's order.", "The values with spin–orbit coupling rest on a further run, with no atom moved and the spins started along c. All the others leave it out.", "r²SCAN binds monovalent Cu in oxides too weakly against divalent Cu and the metal, by about 0.1 eV for each Cu atom in our test against measurement. So it makes Cu₂O unstable against CuO and Cu, though the real one is stable."], "caution": "Some of these results are doubtful; see the notes after them.", "values": {"magnetic_order": "antiferromagnetic", "kind_of_order_is_decided_in_this_method": true, "net_moment_μB_per_formula_unit": 0.0, "site_moments_μB": {"Cu": [0.65, -0.65], "O1": [0.13, -0.13], "O2": [0.13, -0.13], "O6": [0.07, -0.07], "O7": [0.07, -0.07]}, "with_spin_orbit": {"sizes_of_spin_moments_μB": {"Cu": 0.65}}, "without_it_on_the_same_k_points": {"sizes_of_spin_moments_μB": {"Cu": 0.65}}, "list_of_orders": [{"order": "the ground state's order (spins opposed in none of the Cu–Cu pairs at 2.76 Å, all at 5.39 Å, none at 5.67 Å and half at 6.82 Å)", "energy_meV_per_magnetic_atom": -26}, {"order": "spins opposed in none of the Cu–Cu pairs at 2.76 Å, all at 5.39 Å, all at 5.67 Å and half at 6.82 Å", "energy_meV_per_magnetic_atom": -25}, {"order": "spins opposed in all of the Cu–Cu pairs at 2.76 Å, all at 5.39 Å, none at 5.67 Å and half at 6.82 Å", "energy_meV_per_magnetic_atom": -18.6}, {"order": "spins opposed in all of the Cu–Cu pairs at 2.76 Å, all at 5.39 Å, all at 5.67 Å and half at 6.82 Å", "energy_meV_per_magnetic_atom": -18.5}, {"order": "parallel spins", "energy_meV_per_magnetic_atom": 0}]}, "structure": {"cell": {"a": 20.158, "b": 5.387, "c": 14.249, "beta": 129.02}, "sites": [["Bi", "8f", 0.0857, 0.0423, 0.2384], ["Bi", "8f", 0.2284, 0.0008, 0.0696], ["Cu", "8f", 0.084, 0.459, 0.854], ["S", "8f", 0.1367, 0.4487, 0.6066], ["O", "4e", 0, 0.2859, 0.25], ["O", "4e", 0, 0.8, 0.25], ["O", "8f", 0.0956, 0.2101, 0.5457], ["O", "8f", 0.0994, 0.3448, 0.0186], ["O", "8f", 0.125, 0.4988, 0.6985], ["O", "8f", 0.1672, 0.2773, 0.408], ["O", "8f", 0.1705, 0.2102, 0.8976], ["O", "8f", 0.2301, 0.43, 0.6693]], "relaxed_in": "r²SCAN", "starting_structure": "a calculated one from the Open Quantum Materials Database"}, "ground_state": {"method": "r²SCAN", "program": "dft", "energy_above_hull_meV_per_atom": 2}, "notes_on_the_results": {"notes": ["By their coarse meshes of k-points, the list's energies can be several meV off.", "Spins are parallel out to 2.76 Å, and opposed in all of the Cu–Cu pairs at 5.39 Å and in none at 5.67 Å. The spins form (1 1 −1) layers 2.1 to 2.9 Å apart, two up and two down.", "This is the lowest state found from 14 collinear starts. The list's distances and energies, per Cu, are from rougher runs with fewer k-points, on the structure relaxed from parallel spins. With the two compared states relaxed and with the full k-points, this state lies 26 meV per Cu below parallel spins. The list leaves out further states, from −0.2 up.", "Without a U, the gap in r²SCAN of a compound with moments on an open d shell can be several times too narrow."]}}